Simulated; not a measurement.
{"formula": "MoPt5", "space_group": "Cmmm", "property": "orbital make-up of the electronic states", "method": {"name": "r²SCAN, with Löwdin's projections of the states", "program": "our DFT code", "known_error": "In our tests on 61 crystals, our DFT code and VASP agreed within 0.05 eV on a centre and 1 point on a share nine times in ten, but another choice of orbitals often changes a share by 10 to 60% of itself, and typically moves a centre by 0.1 eV, or by 0.3 for an early metal's d and 0.7 for a metal's p."}, "notes": ["Our DFT code projects the states on free atoms' orbitals, made orthogonal by Löwdin's method, and our own script averages over energy, so counts and shares are approximate.", "A shell's centre is the mean energy of the middle 80% of its filled states, over all its element's atoms, and its marks are the means around their 10% and 90% points. Its count includes its share of the bonds, so a formally empty shell has one too.", "Energies are from the Fermi level, and states are counted down to −12 eV, or −17 for Mo 4d. A shell may have gaps between its marks, so its centre is a mean and needn't be a level. Weight in a distant band can pull a mark far out, and the centre too.", "Densities of states are of both spins, and are converged to about 5%, except beside narrow peaks and in dips. Those at the Fermi level are averaged over about 0.1 eV, so beside a steep edge they take in its tail.", "The rest of the states lies in shells that aren't named, such as most elements' outer s, or in no orbital, as between the atoms. Most metals' empty p shells aren't projected on, so their neighbours' counts and shares take in part of that weight.", "These states are calculated without spin–orbit coupling, which would split Pt 5d.", "The remaining notes are on the crystal's structure and ground state.", "r²SCAN can give a metal moments that are too large, or that the real one lacks, and can choose the wrong order."], "caution": "The crystal's structure or ground state is in some doubt; see the notes after the results.", "structure": {"cell": {"a": 3.907, "b": 11.852, "c": 3.958}, "sites": [["Mo", "2a", 0, 0, 0], ["Pt", "2c", 0.5, 0, 0.5], ["Pt", "4i", 0, 0.3409, 0], ["Pt", "4j", 0, 0.164, 0.5]], "relaxed_in": "r²SCAN", "starting_structure": "a calculated one from the Alexandria database"}, "values": {"filled_shells": {"Mo 4d": {"electrons_per_atom": 5.1, "centre_eV": -3.57, "lower_mark_eV": -6.7, "upper_mark_eV": -0.4}, "Pt 5d": {"electrons_per_atom": 8.9, "centre_eV": -3.8, "lower_mark_eV": -6.4, "upper_mark_eV": -1.1}}, "states_at_the_fermi_level_per_eV_per_atom": 0.96, "mean_states_per_eV_per_atom_in_ranges_from_the_fermi_level": {"−1.5 to 0 eV": 0.84, "−0.3 to 0 eV": 1.07, "0 to 0.3 eV": 0.93, "0 to 1.5 eV": 0.86}, "shares_at_the_fermi_level_percent": {"Pt 5d": 67, "Mo 4d": 26, "the rest": 7}, "states_at_the_fermi_level_per_eV_per_atom_of_its_element": {"Mo 4d": 1.49, "Pt 5d": 0.77}}, "ground_state": {"method": "r²SCAN", "program": "our DFT code", "energy_above_hull_meV_per_atom": 40, "magnetic_order": "ferromagnetic", "kind_of_order_is_decided_in_this_method": false}, "notes_on_the_results": {"notes": ["Within 1.5 eV of the Fermi level the density of states, per eV and atom and averaged over about 0.1 eV, is highest (1.14) at −0.25 eV. Within 1.5 eV of the Fermi level it is lowest (0.54) at the upper end of that range.", "The remaining notes are on the crystal's structure and ground state.", "The magnetic order is undecided, since the lowest states are too close to rank with confidence.", "The moments vanish in a run with spin–orbit coupling, so the magnetic order that is given may exist only without it."]}, "run_times": {"this_property": ["Our DFT code, r²SCAN single point with density of states (6 atoms, 900 k-points, 5,508-point k-mesh for the density of states, spin-polarised): 53 s on 16 vCPUs (AMD EPYC)."]}}